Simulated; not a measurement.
{"formula": "Ba3ScZn4", "space_group": "P4/mmm", "property": "optical response and colour of a metal", "method": {"name": "r²SCAN", "program": "dft", "known_error": "In our tests on 21 metals, its reflectance near 633 nm missed the measured one by 4 percentage points in the median, but by 19 to 28 in copper, TiN and AuAl₂, and in an earlier test by 38 in VN."}, "notes": ["The spectrum is that of independent particles, without local fields or spin–orbit coupling. The free electrons' damping isn't calculated, but taken as 0.1 eV. The transitions between bands are smeared by 0.1 eV, and their lifetimes, which would smooth peaks and dips, are left out.", "A reflectance is a flat surface's at normal incidence, and the colour is that of its mirror reflection in daylight. They and ε are means over polarisations. The film is free-standing and has that mean ε, and the sunlight is AM1.5G. The sphere is far smaller than the wavelength, and a value for a range is a mean over photon energy. The dip is the lowest clear local minimum from 390 to 750 nm, and its place is only rough.", "The lowest plasmon is taken as the first energy at which ε₁ rises through zero with an ε₂ under 2, or under 5 if that zero is sharp. The strongest peak of energy loss can lie far higher. Over 8 eV ε₁ often grazes zero, so the plasmon can be many eV wide, and another zero could have counted. Its energy hasn't been tested against measurement."], "caution": "The crystal's structure or ground state is in some doubt; see the notes after the results.", "structure": {"cell": {"a": 3.801, "c": 15.987}, "sites": [["Ba", "1a", 0, 0, 0], ["Ba", "2g", 0, 0, 0.2711], ["Sc", "1b", 0, 0, 0.5], ["Zn", "2h", 0.5, 0.5, 0.1332], ["Zn", "2h", 0.5, 0.5, 0.4183]], "relaxed_in": "r²SCAN", "starting_structure": "a guess, made by putting other elements into a known structure and scaling its cell"}, "values": {"unscreened_plasma_energy_of_free_electrons_eV": 3.87, "least_unscreened_plasma_energy_over_polarisations_eV": 2.34, "polarisation_of_plasmon_and_onset": "across c", "lowest_plasmon_eV": 9.64, "interband_onset_eV": null, "reflectance_percent": {"450 nm": 51, "550 nm": 56, "633 nm": 53, "650 nm": 55}, "permittivity_at_633_nm": {"ε1": -4.3, "ε2": 11}, "dip_in_reflectance": {"wavelength_nm": 600, "reflectance_percent": 52}, "interband_ε2": {"0.5 eV": 63, "0.75 eV": 53, "1 eV": 28, "1.25 eV": 20, "1.5 eV": 15, "2 eV": 11, "3 eV": 7.1, "5 eV": 4.4}, "plasmonic_quality_−ε1/ε2_at_633_nm": 0.39, "colour_CIELAB": {"L*": 79, "a*": -3, "b*": 3, "C*": 5}, "sunlight_absorbed_by_an_opaque_piece_percent": 38, "daylight_through_a_10_nm_film_percent": 36, "width_of_hyperbolic_range_eV": 0.0, "absorption_of_a_small_sphere_in_water_um2_per_um3": {"400 to 700 nm": 29, "700 to 1350 nm": 6.7}, "mean_interband_ε2_from_800_to_2500_nm": 33}, "ground_state": {"method": "r²SCAN", "program": "dft", "energy_above_hull_meV_per_atom": 121, "magnetic_order": "none"}, "notes_on_the_results": {"notes": ["The free electrons' plasma energy is 3.87 eV (4.4 across c and 2.3 along c). The plasmon is given for light polarised across c, where the crystal conducts best. That polarisation's ε₁ first rises through zero at 3.58 eV, but with an ε₂ of 5.0 that is too damped to count as a plasmon. The lowest zero that is sharp, or has little loss, is the plasmon at 9.64 eV.", "Up to 8 eV, the mean ε₂ of the transitions between bands has a local peak of 7.5 at 4.2 eV. For light polarised across c, the ε₂ of the transitions between bands is already over 1 at 0.3 eV, the lowest energy that is looked at, so no onset is given. A clear window, in which it stays under 1 just above the plasmon, is looked for only where the plasmon lies under 5 eV.", "Between 0.5 and 5 eV, a small sphere of it in water absorbs with its most prominent peak at 3.40 eV, where its cross-section for each volume is 65 μm² per μm³ and ε is −1.7 + 4.5i for the polarisation that absorbs most. By 5 eV that cross-section has risen further, to 119. The sphere's plasmon needs ε₁ near −3.5 and a small ε₂.", "From 3.78 eV to 4.15 eV, ε₁ is negative for one polarisation and positive for another, and that is the widest of several such stretches. But to count as hyperbolic it has to be larger in size than ε₂ in both, and no such range is 0.05 eV wide. Within that stretch it comes nearest at 4.04 eV, where ε is −0.65 + 7.3i across c and 0.59 + 6.7i along c.", "The remaining notes are on the crystal's structure and ground state.", "The crystal's relaxation moved far from the starting structure."]}, "run_times": {"this_property": ["r²SCAN single point with independent-particle optics (8 atoms, 256 k-points, 128-point k-mesh for the optics, 131 bands, k·p interpolation between the k-points): 77 s on 4 vCPUs (AMD EPYC)."]}}